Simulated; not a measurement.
{"formula": "Y3ScO6", "space_group": "Cmc2_1", "property": "point defect", "of": {"defect": "Mg on Sc's site"}, "method": {"name": "DD-RSH-CAM supercell at one k-point, with the atoms held where r²SCAN left them after a search in PBEsol, and corrected for its size", "program": "VASP 6.6.1, with our DFT code for the band gap and the permittivities, and pydefect 0.10.1 for the correction", "known_error": "Four deep acceptors' levels were 0.4 to 1.2 eV deeper than measured."}, "notes": ["Charges from +3 to −1 were calculated, in a supercell of 80 atoms whose images lie 10.5 Å apart. There, at one mean-value k-point, away from Γ, VASP relaxed 14 defect structures with PBEsol, and then, with r²SCAN, the best at each charge that the defect held. A relaxation stops, often at its first step in the second functional, once it is predicted to gain under 4 meV more in the first or 8 meV in the second, and that gain is counted. One that runs out of steps may have up to 50 meV left. The size correction (after Kumagai and Oba) uses a static permittivity of 14.4 to 17.9 by axis.", "VASP then ran DD-RSH-CAM on four of the defect's structures and on the perfect cell, with the atoms held. Those are the states that were stable in r²SCAN or might become so, and the hybrid hasn't tested any other charge. The valence-band top is the perfect cell's highest level, moved by r²SCAN's step from its k-point to the true top, and the gap of 6.8 eV is DD-RSH-CAM's by our DFT code. DD-RSH-CAM's share of exact exchange falls from 100% at short range to 25% at long range, which is the inverse of the crystal's electronic permittivity, and is half way between at 0.3 Å.", "This Mg has no valence electron left to give once the defect's charge is −1, so at +1 the further holes are on the host's atoms. Only the nearest neighbours are listed, so longer bonds may be left out.", "In our tests on nine oxides of Zn, Cd or main-group metals, DD-RSH-CAM's gap was always wider than the measured one, by 0.7 eV on average. So this gap may be too wide, and levels may lie nearer one edge or both than is given.", "The remaining notes are on the crystal's structure and ground state.", "The gap in r²SCAN is typically 20 to 30% too narrow, by our tests."], "caution": "Some of these results are doubtful; see the notes after them.", "structure": {"cell": {"a": 8.909, "b": 10.938, "c": 5.533}, "sites": [["Y", "4a", 0, 0.1028, 0], ["Y", "8b", 0.1998, 0.3874, 0.053], ["Sc", "4a", 0, 0.3388, 0.57], ["O", "4a", 0, 0.2775, 0.2254], ["O", "4a", 0, 0.4825, 0.8346], ["O", "8b", 0.1557, 0.2477, 0.7494], ["O", "8b", 0.1608, 0.0147, 0.2743]], "relaxed_in": "r²SCAN", "starting_structure": "a calculated one from the Alexandria database"}, "values": {"host_band_gap_eV": 6.78, "stable_charges": [1, -1], "further_charges_may_be_stable": true, "transition_levels": [{"charges": "+1/-1", "above_valence_band_eV": 1.73, "below_conduction_band_eV": 5.05}]}, "ground_state": {"method": "r²SCAN", "program": "our DFT code", "energy_above_hull_meV_per_atom": 66, "magnetic_order": "none"}, "notes_on_the_results": {"notes": ["As the Fermi level rises through the gap, the defect's charge goes from +1 to −1. (+1/−1) lies 1.73 eV above the valence-band top and 5.05 eV below the conduction-band bottom. It takes more than one electron at once, but there the charge 0 lies 0.08 eV higher, so near that a negative U isn't shown.", "Counting from the valence-band top, the study from r²SCAN's energies, in HSE06's gap of 5.4 eV, has (+1/0) unsettled at 0.49 eV; (0/−1) at 0.99 eV. That puts (0/−1) 4.40 eV below HSE06's conduction-band bottom. That study's energy at a charge of 0 isn't plain r²SCAN's, whose self-interaction tends to spread a carrier. The trapped hole's energy is taken from its orbital, as calculated in the same structure without that carrier.", "At a charge of −1, it has 5 O at 2.01 to 2.44 Å, where Sc had 5 O at 1.98 to 2.35 Å. At a charge of +1, it has 5 O at 1.97 to 2.12 Å, where Sc had 5 O at 1.98 to 2.35 Å, and lies 0.4 Å off the site, and two O have formed a bond of 1.54 Å.", "At a charge of +1, DD-RSH-CAM leaves a force of 1.1 eV/Å, net of any in the perfect cell, on an atom, so that state might gain up to some tenths of an eV by relaxing. With self-interaction taken out, the study in r²SCAN traps a hole 0.99 eV from the valence-band top, at a charge of 0. Methods can differ by half an eV or more on such a carrier, even on one structure.", "The remaining notes are on the crystal's structure and ground state.", "The crystal lies 66 meV per atom above another structure of this formula, one built by analogy with a form of Ho₃ScO₆, in space group R-3."]}, "run_times": {"this_property": ["Our DFT code, r²SCAN DFPT permittivity and Born charges with their ground state (20 atoms, 36 k-points, further k-points of its own for the field's response): 12 s on 16 vCPUs (AMD EPYC).", "Our DFT code, RPA@r²SCAN dielectric matrix at one q-point with its ground state (20 atoms, 2 k-points, 1,125 empty bands, 150 eV screening cutoff): 34 s on 16 vCPUs (AMD EPYC).", "Our DFT code, DD-RSH-CAM single point (20 atoms, 36 k-points): 89 s on 16 vCPUs (AMD EPYC).", "Our DFT code, DD-RSH-CAM's screened stand-in single point with band energies (20 atoms, 36 k-points, bands at 3 k-points): 1.9 min on 16 vCPUs (AMD EPYC).", "Our DFT code, r²SCAN single point (20 atoms, 36 k-points): 12 s on 4 vCPUs (AMD EPYC).", "Our DFT code, HSE06 single point with band energies (20 atoms, 36 k-points, bands at 3 k-points): 87 s on 16 vCPUs (AMD EPYC).", "Our DFT code, r²SCAN single point with band energies (20 atoms, 64 k-points, bands at 4 k-points): 14 s on 4 vCPUs (AMD EPYC).", "Our DFT code, r²SCAN DFPT Γ-point phonons, permittivity and Born charges with their ground state (20 atoms, 36 k-points, further k-points of its own for the field's response): 52 s on 16 vCPUs (AMD EPYC).", "pydefect, finite-size charge corrections, 23 runs: 2 to 3 s each on 4 vCPUs, summing to 51 s.", "Its runs, timed or not, include those on the perfect crystal, and the semilocal search for the defect's structures."]}}